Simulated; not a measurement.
{"formula": "Cu6Ag", "space_group": "I4/mmm", "property": "Bader charges", "method": {"name": "r²SCAN, with Bader's analysis of the density", "program": "our DFT code", "known_error": "In our tests on over 100 crystals, our DFT code's and VASP's mean charges of an element differed by 0.01 e in the median, and by about 0.3 e at most, in perchlorates, where our DFT code's match a calculation with all the electrons."}, "notes": ["Sites are numbered by element in the order of the structure's list, and are given only where an element's atoms differ by 0.05 e or more.", "A Bader charge is not an oxidation state: in a salt it's usually smaller, and in an alloy it also counts how the atoms share the space.", "Our own script averages the atoms' charges, and gives any maximum of the density on a bond between two like atoms of a non-metal or metalloid to those atoms.", "Electrons between the atoms, as in an electride, count as an atom's unless the density has a maximum there."], "structure": {"cell": {"a": 2.651, "c": 24.522}, "sites": [["Cu", "4e", 0, 0, 0.1488], ["Cu", "4e", 0, 0, 0.2837], ["Cu", "4e", 0, 0, 0.4186], ["Ag", "2a", 0, 0, 0]], "relaxed_in": "r²SCAN", "starting_structure": "a calculated one from the Open Quantum Materials Database"}, "values": {"mean_charges_e": {"Cu": 0.01, "Ag": -0.09}, "charges_of_unlike_sites_e": {"Cu1": 0.0, "Cu2": 0.0, "Cu3": 0.05}, "mean_basin_volumes_Å3": {"Cu": 11.8, "Ag": 15.6}}, "ground_state": {"method": "r²SCAN", "program": "our DFT code", "energy_above_hull_meV_per_atom": 54, "magnetic_order": "none"}, "run_times": {"this_property": ["Our DFT code, r²SCAN single point with Bader charges (7 atoms, 1,024 k-points): 28 s on 4 vCPUs (AMD EPYC)."]}}